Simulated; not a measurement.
{"formula": "Cd2ZnTe3", "space_group": "Cc", "property": "spontaneous polarisation and its reversal", "method": {"name": "r²SCAN+rVV10, with a search for a non-polar structure from which the Berry phase could be followed, at 0 K", "program": "The DFT code, with our own scripts for that search", "known_error": "The error of these figures isn't known, since our tests against measurement counted no such run."}, "notes": ["Of six far references that were found, DFT was given only the two that a learned potential, PET-OMat, chose after relaxing each itself. No value here is the potential's.", "References were sought only in the crystal's primitive cell. An antipolar order that needs a larger cell wasn't tried, and could lie far lower, even below the crystal.", "The search can miss a real ferroelectric, as in our tests it did NaNO₂, which reverses by turning its groups.", "The values leave out spin–orbit coupling.", "The remaining notes are on the crystal's structure and ground state.", "The gap in r²SCAN+rVV10 is typically 20 to 30% too narrow, by our tests.", "With spin–orbit coupling a gap in r²SCAN+rVV10 is usually too narrow, so it needn't be nearer the real one than the gap without."], "caution": "Some of these results are doubtful; see the notes after them.", "values": {"spontaneous_polarisation_μC_per_cm2": null, "switching_barrier_upper_bound_meV_per_atom": null, "polar_well_depth_upper_bound_meV_per_atom": null, "ideal_switching_field_upper_bound_MV_per_cm": null}, "structure": {"cell": {"a": 7.791, "b": 13.542, "c": 7.771, "beta": 109.16}, "sites": [["Cd", "4a", 0, 0.0845, 0], ["Cd", "4a", 0.0022, 0.2542, 0.4994], ["Zn", "4a", 0.0006, 0.4203, 0.9987], ["Te", "4a", 0.1166, 0.4253, 0.3602], ["Te", "4a", 0.1208, 0.2601, 0.8823], ["Te", "4a", 0.1423, 0.0843, 0.3832]], "relaxed_in": "r²SCAN+rVV10", "starting_structure": "a calculated one from the Alexandria database"}, "ground_state": {"method": "r²SCAN+rVV10", "program": "dft", "energy_above_hull_meV_per_atom": 4, "magnetic_order": "none"}, "notes_on_the_results": {"notes": ["Those differ slightly, which adds to the error of any difference between the runs, and can by itself fail a check.", "This run failed a check, so its figures are only in these notes, as calculated, and aren't given as values. The non-polar structure that was found is so distant that, without a firm path to it, it says little of the polar well.", "No polarisation or barrier is given. The reference is a non-polar structure halfway to the reversed crystal, but on the way to it the gap closes, or falls under 0.15 eV, in r²SCAN+rVV10 (whose gaps are usually too narrow). Each atom is taken straight to a nearby place of its kind in the reversed copy, so routes on which a group turns far, and most on which layers slide, aren't tried.", "Relaxed with its symmetry held, the reference has space group P-1, and came out 94.3 meV per atom above the crystal.", "With its own axes and origin, it has a = 7.809 Å, b = 7.809 Å, c = 8.486 Å, alpha = 89.85°, beta = 62.78° and gamma = 60.01°, with Cd at 2i (0.1043, 0.2811, 0.3488), Cd at 2i (0.2339, 0.0523, 0.6488), Zn at 2i (0.413, 0.627, 0.3814), Te at 2i (0.1777, 0.735, 0.7644), Te at 2i (0.1997, 0.5782, 0.2334) and Te at 2i (0.4849, 0.1134, 0.7708).", "Another reference, in space group C2/c, lies 187 meV per atom above the crystal. It gives no polarisation, since it has no gap, or one under 0.15 eV, in r²SCAN+rVV10 (whose gaps are usually too narrow).", "The search found only far references, which take a large shear, or a shift of over 1.2 Å for some atom or 0.56 Å as a root mean square. A real crystal may well not switch by so long a route."]}, "run_times": {"this_property": ["The learned potential PET-OMat, screening of polarisation-switching paths (12 atoms, 6 paths): 32 s on 4 vCPUs (AMD EPYC).", "r²SCAN+rVV10 relaxation, 6 runs (12 atoms): from 10 s (3×3×3 k-mesh, 2 steps) to 28 s (5×5×5 k-mesh, 6 steps) on 16 vCPUs (AMD EPYC), summing to 2.0 min.", "r²SCAN+rVV10 single point (12 atoms, 288 k-points): 18 s on 16 vCPUs (AMD EPYC).", "r²SCAN+rVV10 single point with band energies, 2 runs (12 atoms, 3×3×3 k-mesh): 9 s (bands at 15 k-points) and 19 s (bands at 130 k-points) on 16 vCPUs (AMD EPYC).", "r²SCAN+rVV10 single point with band energies (12 atoms, 3×3×3 k-mesh, bands at 7 k-points): 17 s on 4 vCPUs (AMD EPYC).", "r²SCAN+rVV10 single point with Berry-phase polarisation, 6 runs (12 atoms, 4×4×4 k-mesh): 12 to 17 s each on 16 vCPUs (AMD EPYC), summing to 87 s.", "r²SCAN+rVV10 single point with Berry-phase polarisation (12 atoms, 4×4×4 k-mesh): 62 s on 16 vCPUs (AMD EPYC).", "r²SCAN+rVV10 single point with Berry-phase polarisation, stopped by an error, 2 runs (12 atoms, 4×4×4 k-mesh): 46 to 49 s each on 16 vCPUs (AMD EPYC).", "Together these used 1.9 vCPU-hours."]}}